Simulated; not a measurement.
{"formula": "Ta7Mo", "space_group": "Cmmm", "property": "plasma frequency and Fermi velocity", "method": {"name": "r²SCAN", "program": "The DFT code and BoltzTraP2 26.3.1", "known_error": "In our tests on 28 metals, its plasma frequencies missed the measured ones by 13% in the median and were mostly too high, most of all in the magnets Fe and FeSn, at 1.7 and 2.6 times the measured."}, "notes": ["BoltzTraP2 interpolated the bands from 1586 irreducible k-points. The sums over the Fermi surface are at 300 K, without spin–orbit coupling. The plasma frequency is Drude's, unscreened. All electrons are taken to have one mean free path λ, which isn't calculated. Correlations that make electrons heavier are left out."], "structure": {"cell": {"a": 6.584, "b": 13.146, "c": 3.273}, "sites": [["Ta", "2a", 0, 0, 0], ["Ta", "4i", 0, 0.2455, 0], ["Ta", "8q", 0.2419, 0.378, 0.5], ["Mo", "2b", 0.5, 0, 0]], "relaxed_in": "r²SCAN", "starting_structure": "a calculated one from the Alexandria database"}, "values": {"plasma_frequency_eV": 7.1, "rms_fermi_velocity_1e5_m_per_s": 5.63, "resistivity_times_mean_free_path_1e-16_ohm_m2": 5.73, "lowest_plasma_frequency_eV": 6.34, "highest_plasma_frequency_eV": 7.57, "resistivity_times_mean_free_path_along_best_axis_1e-16_ohm_m2": 4.81, "resistivity_times_mean_free_path_along_worst_axis_1e-16_ohm_m2": 7.77}, "ground_state": {"method": "r²SCAN", "program": "dft", "energy_above_hull_meV_per_atom": 17, "magnetic_order": "none"}, "notes_on_the_results": {"notes": ["The plasma frequency is 7.57 eV along c, 7.34 along a and 6.34 along b, with a root mean square of 7.10. On their own k-mesh, these sums have 1.08 states per eV and atom at the Fermi level.", "The resistivity times λ is 4.81 × 10⁻¹⁶ Ω m² along c, 5.34 along a and 7.77 along b, with a harmonic mean of 5.73."]}, "run_times": {"this_property": ["r²SCAN single point with band energies (8 atoms, 288 k-points, bands at 92 k-points): 21 s on 4 vCPUs (AMD EPYC).", "r²SCAN single point with band energies, 6 runs (8 atoms, 288 k-points): from 8 s (bands at 253 k-points) to 22 s (bands at 1,586 k-points) on 16 vCPUs (AMD EPYC), summing to 67 s.", "BoltzTraP2, band interpolation and Boltzmann transport, 4 runs (8 atoms, 11 bands): from 8 s (580 irreducible k-points) to 19 s (1,586 irreducible k-points) on 4 vCPUs (AMD EPYC), summing to 47 s.", "Together these used 22 vCPU-minutes."]}}